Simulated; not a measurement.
{"formula": "Ca2ZrTiSi2O10", "space_group": "P-1", "property": "point defect", "of": {"defect": "Zr vacancy"}, "method": {"name": "r²SCAN supercell at one k-point, searched from several starting structures in PBEsol, corrected for its size, and set against HSE06's band edges", "program": "VASP 6.6.1, with our DFT code for the band edges and the permittivity, and pydefect 0.10.1 for the correction"}, "notes": ["Charges from +4 to −4 were calculated, in a supercell of 80 atoms whose images lie 10.2 Å apart. There, at one mean-value k-point, away from Γ, VASP relaxed 75 defect structures with PBEsol, and then, with r²SCAN, the best at each charge that the defect held. A relaxation stops, often at its first step in the second functional, once it is predicted to gain under 4 meV more in the first or 8 meV in the second, and that gain is counted. One that runs out of steps may have up to 50 meV left. The size correction (after Kumagai and Oba) uses a static permittivity of 12 to 28 by axis.", "Each charge's spin was chosen at a k-point that splits degenerate levels, and in PBEsol unless another came close there, so a higher one may be the true one. Only the nearest neighbours are listed, so longer bonds may be left out.", "The remaining notes are on the crystal's structure and ground state.", "In a wide-gap oxide of Ti, V, Nb, Ta, Mo or W, the gap in r²SCAN is typically 0 to 15% below the measured edge of absorption, by our tests."], "caution": "Some of these results are doubtful; see the notes after them.", "values": {"stable_charges": null, "transition_levels": null, "formation_energy_with_fermi_level_at_valence_band_top_eV": null, "formation_energy_with_fermi_level_in_mid_gap_eV": null}, "structure": {"cell": {"a": 5.415, "b": 5.583, "c": 7.252, "alpha": 104.26, "beta": 102.65, "gamma": 106.41}, "sites": [["Ca", "2i", 0.3373, 0.6684, 0.7041], ["Zr", "1a", 0, 0, 0], ["Ti", "1b", 0, 0, 0.5], ["Si", "2i", 0.323, 0.6858, 0.2556], ["O", "2i", 0.0876, 0.9294, 0.7379], ["O", "2i", 0.0943, 0.6815, 0.3733], ["O", "2i", 0.2724, 0.3915, 0.1113], ["O", "2i", 0.323, 0.8888, 0.1289], ["O", "2i", 0.3894, 0.2396, 0.5691]], "relaxed_in": "r²SCAN", "starting_structure": "a calculated one from the Materials Project"}, "ground_state": {"method": "r²SCAN", "program": "our DFT code", "energy_above_hull_meV_per_atom": 10, "magnetic_order": "none"}, "notes_on_the_results": {"notes": ["The band edges are HSE06's, by our DFT code, 5.0 eV apart. Aligned by the mean electrostatic potential, HSE06's valence-band top lies 0.74 eV below r²SCAN's, and its conduction-band bottom 0.62 eV above r²SCAN's, whose gap is 3.64 eV with the supercell's settings. Unless it is said below, a deep level stays put while those edges move, so its depth changes by that edge's shift.", "The defect's levels aren't settled, since at a charge of +4 and 0 a run didn't finish or didn't settle.", "The study goes on without counting those runs of the defect, so none of the numbers below is settled. As the Fermi level rises through the gap, the defect's charge goes from +4 to +3, then +1, then 0, then −1, then −4. (+4/+3) lies 0.96 eV above the valence-band top and 4.05 eV below the conduction-band bottom. (+3/+1) lies 1.42 eV above the valence-band top and 3.60 eV below the conduction-band bottom. It takes more than one electron at once, but there the charge +2 lies 0.04 eV higher, so near that a negative U isn't shown. (+1/0) lies 1.82 eV above the valence-band top and 3.19 eV below the conduction-band bottom. (0/−1) lies 2.14 eV above the valence-band top and 2.88 eV below the conduction-band bottom. (−1/−4) lies 2.50 eV above the valence-band top and 2.51 eV below the conduction-band bottom. It takes more than one electron at once (negative U), and there the charge −2 lies 0.36 eV higher and −3 lies 0.42 eV higher.", "At a charge of −4, its 6 nearest O (at first 2.03 to 2.12 Å away) move by up to 0.3 Å outwards. At a charge of −1, with one unpaired electron and 96% of the atoms' spin on two O, one O atom nearby moves 1.3 Å, and then has 1 O at 1.33 Å. At a charge of 0, with two unpaired electrons and 88% of the atoms' spin on two O, one O atom nearby moves 1.6 Å towards the site, and then has 1 O at 1.24 Å. At a charge of +1, with one unpaired electron and 79% of the atoms' spin on two O, one O atom nearby moves 2.2 Å, into the empty site, and then has 1 O at 1.32 Å, while one other O atom moves 1.4 Å, and 3 atoms have between them formed 2 O–O bonds of 1.32 to 1.41 Å. At a charge of +3, with one unpaired electron and 78% of the atoms' spin on two O, one O atom nearby moves 2.1 Å, into the empty site, and then has 2 O at 1.34 to 1.39 Å, while one other O atom moves 1.5 Å, and 5 atoms have between them formed 3 O–O bonds of 1.34 to 1.48 Å.", "Formation energy, not settled: 6.02 eV with the Fermi level in mid-gap (0.79 eV at the valence-band top and −4.01 eV at the conduction-band bottom), under the conditions of growth that favour the defect most, with a chemical potential, counted from the element at 0 K, of −9.03 eV for Zr, in equilibrium with O₂ gas at 1000 K and 1 bar and solid ZrO₂ from the Materials Project. Under the conditions that favour it least, it costs 6.04 eV more. Where the energy is below zero, the defect would form until it had moved the Fermi level. These energies put the crystal 10 meV per atom above its competing phases of other formulas, which is within the functional's error, so it is taken as level with them, which narrows the chemical potentials' range or fixes them.", "At a charge of −2 the defect can capture a hole from the valence-band top, which frees 2.87 eV. Its luminescence isn't settled, since its levels aren't, so these numbers are only for information. The atoms then rearrange, by 14.8 amu^½ Å in mass-weighted distance, and give 1.82 eV to phonons, so the emission peaks at 1.04 eV. Of that relaxation, 0.33 eV is the correction for the cell's size, mostly for the ions' polarisation beyond it. The motion and its forces are only those within the cell. An atom moves by 1.5 Å or more, so that distance is too long if a like site lies nearer. By the forces that set off that motion, the phonons' mean energy is 26 meV, and so the Huang–Rhys factor is 69. That makes the band 0.52 eV wide at half its height in the cold, and 0.75 eV at 300 K. The two states' parabolas cross 0.15 eV up, which is the classical barrier to capture without light. Any error in HSE06's gap passes into these energies. This capture is at the level (−1/−2), 2.87 eV above the valence-band top and 2.15 eV below the conduction-band bottom. That isn't among the levels above, since the state at a charge of −2 misses being stable by 0.36 eV where it comes nearest. In that state, its 6 nearest O (at first 2.03 to 2.12 Å away) move by up to 0.3 Å outwards and 0.3 Å inwards, and two O have formed a bond of 1.47 Å.", "At a charge of +4, 0, −1 and −2 at least one starting structure didn't settle, or rearranged the whole cell, and is left out. At a charge of −2 or above, the vacancy's holes can bond the anions around it in many ways. So further starting structures brought those anions together, or moved one towards the empty site. The most promising new structures, if any, were also relaxed in r²SCAN, and count where it finds them clearly lower. A still lower one isn't ruled out."], "on_the_method": {"known_error": "This sort of defect wasn't checked systematically, but donors' levels deeper than 0.1 eV were 0.4 eV from measured ones on average, and anion vacancies' 0.6 eV; formation energies were 0.5 eV off for Schottky and Frenkel pairs, nearly all in halides, and a like calculation of neutral oxygen vacancies was 0.8 eV off."}}, "run_times": {"this_property": ["Our DFT code, r²SCAN single point (16 atoms, 60 k-points): 15 s on 4 vCPUs (Intel Xeon).", "Our DFT code, HSE06 single point with band energies (16 atoms, 36 k-points, bands at 2 k-points): 55 s on 16 vCPUs (AMD EPYC).", "Our DFT code, r²SCAN single point with band energies (16 atoms, 120 k-points, bands at 4 k-points): 9 s on 16 vCPUs (AMD EPYC).", "Our DFT code, r²SCAN DFPT Γ-point phonons, permittivity and Born charges with their ground state (16 atoms, 60 k-points, further k-points of its own for the field's response): 39 s on 16 vCPUs (AMD EPYC).", "pydefect, finite-size charge corrections, 75 runs: 2 to 4 s each on 4 vCPUs, summing to 2.9 min.", "Its runs, timed or not, include those on the perfect crystal, and any on an element, but not those behind its hull of competing phases."]}}